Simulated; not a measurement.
{"formula": "Ag2O3", "space_group": "Fdd2", "property": "point defect", "of": {"defect": "interstitial H"}, "method": {"name": "r²SCAN supercell at one k-point, searched from several starting structures in PBEsol, corrected for its size, and set against HSE06's band edges", "program": "VASP 6.6.1, with our DFT code for the band edges and the permittivity, and pydefect 0.10.1 for the correction", "known_error": "Hydrogen's levels were 0.07 eV from measured ones on average in eight semiconductors; formation energies were 0.5 eV off for Schottky and Frenkel pairs, nearly all in halides, and a like calculation of neutral oxygen vacancies was 0.8 eV off."}, "notes": ["Charges from +1 to −1 were calculated, in a supercell of 80 atoms whose images lie 10.5 Å apart. There, at one mean-value k-point, away from Γ, VASP relaxed twelve defect structures with PBEsol, and then, with r²SCAN, the best at each charge that the defect held. A relaxation stops, often at its first step in the second functional, once it is predicted to gain under 4 meV more in the first or 8 meV in the second, and that gain is counted. One that runs out of steps may have up to 50 meV left. The size correction (after Kumagai and Oba) uses a static permittivity of 9.2 to 15.6 by axis.", "Only its likeliest places were calculated, so a lower one may have been missed. Only the nearest neighbours are listed, so longer bonds may be left out.", "The remaining notes are on the crystal's structure and ground state.", "In our tests on oxides and fluorides of Cu or Ag that is beyond divalent, the gap in r²SCAN was typically 45 to 65% narrower than HSE06's, which may itself be too wide."], "caution": "Some of these results are doubtful; see the notes after them.", "values": {"host_band_gap_eV": 1.75, "stable_charges": [1, 0], "transition_levels": [{"charges": "+1/0", "above_valence_band_eV": 1.68, "below_conduction_band_eV": 0.07, "kind": "shallow donor"}], "formation_energy_with_fermi_level_at_valence_band_top_eV": {"+1": -1.21, "0": 0.47}, "formation_energy_with_fermi_level_in_mid_gap_eV": -0.34, "growth_for_these_energies": {"chemical_potentials_from_elements_at_0_K_eV": {"H": -1.57}, "in_equilibrium_with": ["the phases into which the crystal would decompose, in its place", "solid H₂O from the Materials Project"]}}, "structure": {"cell": {"a": 10.495, "b": 12.902, "c": 3.695}, "sites": [["Ag", "16b", 0.1175, 0.2035, 0], ["O", "8a", 0, 0, 0.0864], ["O", "16b", 0.0173, 0.3323, 0.1199]], "relaxed_in": "r²SCAN", "starting_structure": "a measured one from the Crystallography Open Database"}, "ground_state": {"method": "r²SCAN", "program": "our DFT code", "energy_above_hull_meV_per_atom": 86, "magnetic_order": "none"}, "notes_on_the_results": {"notes": ["Aligned by the mean electrostatic potential, HSE06's valence-band top lies 0.86 eV below r²SCAN's, and its conduction-band bottom 0.21 eV above r²SCAN's, whose gap is 0.68 eV with the supercell's settings. Unless it is said below, a deep level stays put while those edges move, so its depth changes by that edge's shift.", "The level (+1/0) is shallow: no deeper state of its electron was found by a search that began in PBEsol, and a hydrogen-like model with a calculated band mass of 0.88 free-electron masses binds it by roughly 0.075 eV.", "At a charge of +1, it has 1 O at 1.00 Å.", "By these energies the crystal can't form from O₂ at 1000 K and 1 bar (−1.10 eV for O), so, of the growths that its competing phases allow, the one that needs the least of that gas is taken, whether or not it is the best. These energies put the crystal 80 meV per atom above its competing phases of other formulas, so it is taken as level with them, which narrows the chemical potentials' range or fixes them. From H₂ gas at 1000 K and 1 bar, whatever else that would form, H⁺ costs −2.07 eV with the Fermi level at the valence-band top.", "Steam and hydrogen's other gaseous compounds are counted only as solids at 0 K, so in a crystal that hydrogen reduces easily the true formation energy is higher. With the Fermi level less than 1.21 eV above the valence-band top its energy is below zero, so it would form until it had pushed the Fermi level back. No growth is in equilibrium with so unstable a crystal. Its own atoms' chemical potentials are on average 0.08 eV higher than those that are used, and one element's may be many times that, which would shift the formation energies, but not the levels."]}, "run_times": {"this_property": ["Our DFT code, r²SCAN single point (10 atoms, 81 k-points): 11 s on 4 vCPUs (AMD EPYC).", "Our DFT code, HSE06 single point with band energies (10 atoms, 192 k-points, bands at 5 k-points): 1.9 min on 16 vCPUs (AMD EPYC).", "Our DFT code, r²SCAN single point with band energies (10 atoms, 192 k-points, bands at 4 k-points): 13 s on 4 vCPUs (AMD EPYC).", "Our DFT code, r²SCAN DFPT Γ-point phonons, permittivity and Born charges with their ground state (10 atoms, 192 k-points, further k-points of its own for the field's response): 2.8 min on 4 vCPUs (Intel Xeon Platinum 8488C).", "pydefect, finite-size charge corrections, 12 runs: 2 to 3 s each on 4 vCPUs (Intel Xeon), summing to 25 s.", "Its runs, timed or not, include those on the perfect crystal, and any on an element, but not those behind its hull of competing phases."]}}